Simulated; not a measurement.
{"series": "A molecule breaks one of a surface atom's bonds (the etchant: HF; the proton's relay: none; the atom's end groups: (CH₃); the atom's bonds to the solid: 3; the kind of bond: one to the solid)", "what_changes": "the surface and its site", "about": "These values are gathered from the members' own records, and the series may have further members that aren't given here. A pair of members is compared in the methods that have both. The methods disagree on it if two put it in opposite orders, each by more than any stated margin, and it's otherwise too close to tell if one is within that margin. Signs are counted likewise. A percentage is null where the mean size is within the margin. Agreement between methods doesn't show that they're right.", "quantities": [{"quantity": "the barrier from the lowest earlier minimum on the surface to the saddle, in eV", "methods_and_checks": [{"for": ["Ge(100)-(2×1), with one H on each dimer atom; site 1; (*Ge)₂(*GeH)Ge(CH₃); bond to *GeH (a dimer bond)", "Ge(110), with one H on each top Ge atom; site 1; (*Ge)(*GeH)₂Ge(CH₃); bond to *GeH (a chain bond)", "Si(100)-(2×1), with one H on each dimer atom; site 1; (*Si)₂(*SiH)Si(CH₃); bond to *SiH (a dimer bond)", "Si(110), with one H on each top Si atom; site 1; (*Si)(*SiH)₂Si(CH₃); bond to *SiH (a chain bond)", "Si(111), with one H on each top Si atom; site 1; (*Si)₃Si(CH₃); bond to *Si (a back bond)", "amorphous SiO₂ with 4.1 Si–CH₃ per nm²; site 1; (*O)₃Si(CH₃); bond to *O (a back bond)", "amorphous SiO₂ with 4.1 Si–CH₃ per nm²; site 3; (*O)₃Si(CH₃); bond to *O (a back bond)", "α-cristobalite SiO₂(101) with 4.9 Si–CH₃ per nm²; site 1; (*O)₃Si(CH₃); bond to *O (a back bond)", "α-cristobalite SiO₂(101) with 4.9 single silanols per nm²; site 1; (*O)₃Si(CH₃); bond to *O (a back bond)", "β-Si₃N₄(0001) with 6.0 NH₂ and 6.0 NH per nm²; site 1; (*N)₂(*NH)Si(CH₃); bond to *NH (a back bond)"], "about": "Plane-wave PAW DFT on slabs in VASP 6.6.1, with no zero-point terms. A learned potential proposed the structures, r²SCAN+rVV10 converged them, and any other method is a single point on those. Where 17 saddles from the same search were set against experiments, mostly for small molecules on silicon and metals, r²SCAN+rVV10's energy from the gas was off by 0.38 eV on average (70% of their mean size), and too low in 16. Against seven measured activation energies of eliminations from silanes, halodisilanes and germanes in the gas, r²SCAN+rVV10 with zero-point terms was off by 0.18 eV on average (8%), and missed our mark on the changes between like reactions (0.28 eV off, or about 100% of their mean size). On those molecules ωB97M-V (7%) and CCSD(T) (5%) met our marks. The highest step of one atom's removal didn't predict the measured activation energies of eight whole etches of Si and SiO₂, and missed our mark. Three of those, all by halogens or their atoms, had a stage for which no path to a stable product was found, and the other five were off by 0.8 eV on average (about 80%). These checks, and any counts of repeated searches, are from calculations in our DFT code, another code. The quickest 26 of 28 steps that were searched afresh in both codes had the same sort of outcome, though in one a search found only a part of the path. Their r²SCAN+rVV10 barriers and other energies differed by a mean 0.018 eV (under 2%), and by at most 0.05 eV but for two reaction energies (0.13 and 0.28 eV), whose searches probably found different products. The other 2 weren't compared. RPBE has no dispersion term, so can put a state that dispersion binds, as it does a large adsorbed molecule, far too high. The methods' agreement is therefore also counted without it. A value “on a cluster” is a hybrid's on the slab, corrected to the named method on a cluster that is cut from it, and so isn't independent of that hybrid's."}, {"for": ["Si(111), with one CH₃ on each top Si atom; site 1; (*Si)₃Si(CH₃); bond to *Si (a back bond)"], "about": "Plane-wave PAW DFT on slabs in VASP 6.6.1, with no zero-point terms. A learned potential proposed the structures, r²SCAN+rVV10 converged them, and any other method is a single point on those. Where 17 saddles from the same search were set against experiments, mostly for small molecules on silicon and metals, r²SCAN+rVV10's energy from the gas was off by 0.38 eV on average (70% of their mean size), and too low in 16. Against seven measured activation energies of eliminations from silanes, halodisilanes and germanes in the gas, r²SCAN+rVV10 with zero-point terms was off by 0.18 eV on average (8%), and missed our mark on the changes between like reactions (0.28 eV off, or about 100% of their mean size). On those molecules ωB97M-V (7%) and CCSD(T) (5%) met our marks. The highest step of one atom's removal didn't predict the measured activation energies of eight whole etches of Si and SiO₂, and missed our mark. Three of those, all by halogens or their atoms, had a stage for which no path to a stable product was found, and the other five were off by 0.8 eV on average (about 80%). These checks, and any counts of repeated searches, are from calculations in our DFT code, another code. The quickest 26 of 28 steps that were searched afresh in both codes had the same sort of outcome, though in one a search found only a part of the path. Their r²SCAN+rVV10 barriers and other energies differed by a mean 0.018 eV (under 2%), and by at most 0.05 eV but for two reaction energies (0.13 and 0.28 eV), whose searches probably found different products. The other 2 weren't compared. RPBE has no dispersion term, so can put a state that dispersion binds, as it does a large adsorbed molecule, far too high. The methods' agreement is therefore also counted without it."}], "members": [{"member": "Ge(100)-(2×1), with one H on each dimer atom; site 1; (*Ge)₂(*GeH)Ge(CH₃); bond to *GeH (a dimer bond)", "r²SCAN+rVV10": 1.37, "HSE06-D3(BJ)": 1.48, "rev-vdW-DF2": 1.23, "RPBE": 1.43, "ωB97M-V on a cluster": 1.5}, {"member": "Ge(110), with one H on each top Ge atom; site 1; (*Ge)(*GeH)₂Ge(CH₃); bond to *GeH (a chain bond)", "r²SCAN+rVV10": 2.1, "HSE06-D3(BJ)": 2.37, "rev-vdW-DF2": 1.96, "RPBE": 2.35, "ωB97M-V on a cluster": 2.35}, {"member": "Si(100)-(2×1), with one H on each dimer atom; site 1; (*Si)₂(*SiH)Si(CH₃); bond to *SiH (a dimer bond)", "note": "Its own record lists a doubt.", "r²SCAN+rVV10": 1.56, "HSE06-D3(BJ)": 1.73, "rev-vdW-DF2": 1.46, "RPBE": 1.72, "ωB97M-V on a cluster": 1.72}, {"member": "Si(110), with one H on each top Si atom; site 1; (*Si)(*SiH)₂Si(CH₃); bond to *SiH (a chain bond)", "r²SCAN+rVV10": 2.02, "CCSD(T) on a cluster": 2.38, "HSE06-D3(BJ)": 2.24, "rev-vdW-DF2": 1.92, "RPBE": 2.17, "ωB97M-V on a cluster": 2.23}, {"member": "Si(111), with one CH₃ on each top Si atom; site 1; (*Si)₃Si(CH₃); bond to *Si (a back bond)", "r²SCAN+rVV10": 2.01, "HSE06-D3(BJ)": 2.28, "rev-vdW-DF2": 1.89, "RPBE": 2.45}, {"member": "Si(111), with one H on each top Si atom; site 1; (*Si)₃Si(CH₃); bond to *Si (a back bond)", "note": "Its own record lists a doubt.", "r²SCAN+rVV10": 1.97, "CCSD(T) on a cluster": 2.36, "HSE06-D3(BJ)": 2.23, "rev-vdW-DF2": 1.88, "RPBE": 2.19, "ωB97M-V on a cluster": 2.19}, {"member": "amorphous SiO₂ with 4.1 Si–CH₃ per nm²; site 1; (*O)₃Si(CH₃); bond to *O (a back bond)", "note": "Its own record lists a doubt. Its layer is crowded, and the value includes that strain or its relief.", "r²SCAN+rVV10": 1.1, "CCSD(T) on a cluster": 1.28, "HSE06-D3(BJ)": 1.2, "rev-vdW-DF2": 1.05, "RPBE": 1.23, "ωB97M-V on a cluster": 1.17}, {"member": "amorphous SiO₂ with 4.1 Si–CH₃ per nm²; site 3; (*O)₃Si(CH₃); bond to *O (a back bond)", "note": "Its own record lists a doubt. Its layer is crowded, and the value includes that strain or its relief.", "r²SCAN+rVV10": 1.21, "CCSD(T) on a cluster": 1.41, "HSE06-D3(BJ)": 1.31, "rev-vdW-DF2": 1.16, "RPBE": 1.36, "ωB97M-V on a cluster": 1.29}, {"member": "α-cristobalite SiO₂(101) with 4.9 Si–CH₃ per nm²; site 1; (*O)₃Si(CH₃); bond to *O (a back bond)", "note": "Only a later part of the step has a saddle."}, {"member": "α-cristobalite SiO₂(101) with 4.9 single silanols per nm²; site 1; (*O)₃Si(CH₃); bond to *O (a back bond)", "r²SCAN+rVV10": 1.57, "CCSD(T) on a cluster": 1.73, "HSE06-D3(BJ)": 1.64, "rev-vdW-DF2": 1.5, "RPBE": 1.66, "ωB97M-V on a cluster": 1.62}, {"member": "β-Si₃N₄(0001) with 6.0 NH₂ and 6.0 NH per nm²; site 1; (*N)₂(*NH)Si(CH₃); bond to *NH (a back bond)", "note": "Its own record lists a doubt. The bond may stay as a dative one, so this is an addition across it.", "r²SCAN+rVV10": 1.39, "CCSD(T) on a cluster": 1.6, "HSE06-D3(BJ)": 1.53, "rev-vdW-DF2": 1.38, "RPBE": 1.71, "ωB97M-V on a cluster": 1.49}], "agreement": {"margin": 0.03, "all methods but RPBE and ωB97M-V on a cluster and CCSD(T) on a cluster": {"on_each_member's_sign": {"agree": 10, "disagree": 0}, "on_each_pair's_order": {"agree": 40, "disagree": 1, "too_close_to_tell": 4}}, "all methods": {"on_each_member's_sign": {"agree": 10, "disagree": 0}, "on_each_pair's_order": {"agree": 37, "disagree": 3, "too_close_to_tell": 5}}, "HSE06-D3(BJ) against r²SCAN+rVV10": {"on_each_member's_sign": {"agree": 10, "disagree": 0}, "on_each_pair's_order": {"agree": 41, "disagree": 0, "too_close_to_tell": 4}, "mean_difference": 0.171, "mean_absolute_difference_as_percent_of_the_mean_size": 10.5, "mean_absolute_difference_in_changes_between_members_as_percent_of_their_mean_size": 21.2}, "rev-vdW-DF2 against r²SCAN+rVV10": {"on_each_member's_sign": {"agree": 10, "disagree": 0}, "on_each_pair's_order": {"agree": 41, "disagree": 0, "too_close_to_tell": 4}, "mean_difference": -0.087, "mean_absolute_difference_as_percent_of_the_mean_size": 5.3, "mean_absolute_difference_in_changes_between_members_as_percent_of_their_mean_size": 11.5}, "RPBE against r²SCAN+rVV10": {"on_each_member's_sign": {"agree": 10, "disagree": 0}, "on_each_pair's_order": {"agree": 38, "disagree": 2, "too_close_to_tell": 5}, "mean_difference": 0.197, "mean_absolute_difference_as_percent_of_the_mean_size": 12.1, "mean_absolute_difference_in_changes_between_members_as_percent_of_their_mean_size": 29.8}, "ωB97M-V on a cluster against r²SCAN+rVV10": {"on_each_member's_sign": {"agree": 9, "disagree": 0}, "on_each_pair's_order": {"agree": 34, "disagree": 0, "too_close_to_tell": 2}, "mean_difference": 0.141, "mean_absolute_difference_as_percent_of_the_mean_size": 8.9, "mean_absolute_difference_in_changes_between_members_as_percent_of_their_mean_size": 20.1}, "CCSD(T) on a cluster against r²SCAN+rVV10": {"on_each_member's_sign": {"agree": 6, "disagree": 0}, "on_each_pair's_order": {"agree": 14, "disagree": 0, "too_close_to_tell": 1}, "mean_difference": 0.25, "mean_absolute_difference_as_percent_of_the_mean_size": 16.2, "mean_absolute_difference_in_changes_between_members_as_percent_of_their_mean_size": 24.1}}}, {"quantity": "the largest rise on the whole way from the reactants to the products, any desorption included, in eV", "methods_and_checks": [{"for": ["Ge(100)-(2×1), with one H on each dimer atom; site 1; (*Ge)₂(*GeH)Ge(CH₃); bond to *GeH (a dimer bond)", "Ge(110), with one H on each top Ge atom; site 1; (*Ge)(*GeH)₂Ge(CH₃); bond to *GeH (a chain bond)", "Si(100)-(2×1), with one H on each dimer atom; site 1; (*Si)₂(*SiH)Si(CH₃); bond to *SiH (a dimer bond)", "Si(110), with one H on each top Si atom; site 1; (*Si)(*SiH)₂Si(CH₃); bond to *SiH (a chain bond)", "Si(111), with one H on each top Si atom; site 1; (*Si)₃Si(CH₃); bond to *Si (a back bond)", "amorphous SiO₂ with 4.1 Si–CH₃ per nm²; site 1; (*O)₃Si(CH₃); bond to *O (a back bond)", "amorphous SiO₂ with 4.1 Si–CH₃ per nm²; site 3; (*O)₃Si(CH₃); bond to *O (a back bond)", "α-cristobalite SiO₂(101) with 4.9 Si–CH₃ per nm²; site 1; (*O)₃Si(CH₃); bond to *O (a back bond)", "α-cristobalite SiO₂(101) with 4.9 single silanols per nm²; site 1; (*O)₃Si(CH₃); bond to *O (a back bond)", "β-Si₃N₄(0001) with 6.0 NH₂ and 6.0 NH per nm²; site 1; (*N)₂(*NH)Si(CH₃); bond to *NH (a back bond)"], "about": "Plane-wave PAW DFT on slabs in VASP 6.6.1, with no zero-point terms. A learned potential proposed the structures, r²SCAN+rVV10 converged them, and any other method is a single point on those. Where 17 saddles from the same search were set against experiments, mostly for small molecules on silicon and metals, r²SCAN+rVV10's energy from the gas was off by 0.38 eV on average (70% of their mean size), and too low in 16. Against seven measured activation energies of eliminations from silanes, halodisilanes and germanes in the gas, r²SCAN+rVV10 with zero-point terms was off by 0.18 eV on average (8%), and missed our mark on the changes between like reactions (0.28 eV off, or about 100% of their mean size). On those molecules ωB97M-V (7%) and CCSD(T) (5%) met our marks. The highest step of one atom's removal didn't predict the measured activation energies of eight whole etches of Si and SiO₂, and missed our mark. Three of those, all by halogens or their atoms, had a stage for which no path to a stable product was found, and the other five were off by 0.8 eV on average (about 80%). These checks, and any counts of repeated searches, are from calculations in our DFT code, another code. The quickest 26 of 28 steps that were searched afresh in both codes had the same sort of outcome, though in one a search found only a part of the path. Their r²SCAN+rVV10 barriers and other energies differed by a mean 0.018 eV (under 2%), and by at most 0.05 eV but for two reaction energies (0.13 and 0.28 eV), whose searches probably found different products. The other 2 weren't compared. RPBE has no dispersion term, so can put a state that dispersion binds, as it does a large adsorbed molecule, far too high. The methods' agreement is therefore also counted without it. A value “on a cluster” is a hybrid's on the slab, corrected to the named method on a cluster that is cut from it, and so isn't independent of that hybrid's."}, {"for": ["Si(111), with one CH₃ on each top Si atom; site 1; (*Si)₃Si(CH₃); bond to *Si (a back bond)"], "about": "Plane-wave PAW DFT on slabs in VASP 6.6.1, with no zero-point terms. A learned potential proposed the structures, r²SCAN+rVV10 converged them, and any other method is a single point on those. Where 17 saddles from the same search were set against experiments, mostly for small molecules on silicon and metals, r²SCAN+rVV10's energy from the gas was off by 0.38 eV on average (70% of their mean size), and too low in 16. Against seven measured activation energies of eliminations from silanes, halodisilanes and germanes in the gas, r²SCAN+rVV10 with zero-point terms was off by 0.18 eV on average (8%), and missed our mark on the changes between like reactions (0.28 eV off, or about 100% of their mean size). On those molecules ωB97M-V (7%) and CCSD(T) (5%) met our marks. The highest step of one atom's removal didn't predict the measured activation energies of eight whole etches of Si and SiO₂, and missed our mark. Three of those, all by halogens or their atoms, had a stage for which no path to a stable product was found, and the other five were off by 0.8 eV on average (about 80%). These checks, and any counts of repeated searches, are from calculations in our DFT code, another code. The quickest 26 of 28 steps that were searched afresh in both codes had the same sort of outcome, though in one a search found only a part of the path. Their r²SCAN+rVV10 barriers and other energies differed by a mean 0.018 eV (under 2%), and by at most 0.05 eV but for two reaction energies (0.13 and 0.28 eV), whose searches probably found different products. The other 2 weren't compared. RPBE has no dispersion term, so can put a state that dispersion binds, as it does a large adsorbed molecule, far too high. The methods' agreement is therefore also counted without it."}], "members": [{"member": "Ge(100)-(2×1), with one H on each dimer atom; site 1; (*Ge)₂(*GeH)Ge(CH₃); bond to *GeH (a dimer bond)", "r²SCAN+rVV10": 1.37, "HSE06-D3(BJ)": 1.48, "rev-vdW-DF2": 1.23, "RPBE": 1.43, "ωB97M-V on a cluster": 1.5}, {"member": "Ge(110), with one H on each top Ge atom; site 1; (*Ge)(*GeH)₂Ge(CH₃); bond to *GeH (a chain bond)", "r²SCAN+rVV10": 2.1, "HSE06-D3(BJ)": 2.37, "rev-vdW-DF2": 1.96, "RPBE": 2.35, "ωB97M-V on a cluster": 2.35}, {"member": "Si(100)-(2×1), with one H on each dimer atom; site 1; (*Si)₂(*SiH)Si(CH₃); bond to *SiH (a dimer bond)", "note": "Its own record lists a doubt.", "r²SCAN+rVV10": 1.56, "HSE06-D3(BJ)": 1.73, "rev-vdW-DF2": 1.46, "RPBE": 1.72, "ωB97M-V on a cluster": 1.72}, {"member": "Si(110), with one H on each top Si atom; site 1; (*Si)(*SiH)₂Si(CH₃); bond to *SiH (a chain bond)", "r²SCAN+rVV10": 2.02, "CCSD(T) on a cluster": 2.38, "HSE06-D3(BJ)": 2.24, "rev-vdW-DF2": 1.92, "RPBE": 2.17, "ωB97M-V on a cluster": 2.23}, {"member": "Si(111), with one CH₃ on each top Si atom; site 1; (*Si)₃Si(CH₃); bond to *Si (a back bond)", "r²SCAN+rVV10": 2.01, "HSE06-D3(BJ)": 2.28, "rev-vdW-DF2": 1.89, "RPBE": 2.45}, {"member": "Si(111), with one H on each top Si atom; site 1; (*Si)₃Si(CH₃); bond to *Si (a back bond)", "note": "Its own record lists a doubt.", "r²SCAN+rVV10": 1.97, "CCSD(T) on a cluster": 2.36, "HSE06-D3(BJ)": 2.23, "rev-vdW-DF2": 1.88, "RPBE": 2.19, "ωB97M-V on a cluster": 2.19}, {"member": "amorphous SiO₂ with 4.1 Si–CH₃ per nm²; site 1; (*O)₃Si(CH₃); bond to *O (a back bond)", "note": "Its own record lists a doubt. Its layer is crowded, and the value includes that strain or its relief.", "r²SCAN+rVV10": 1.1, "CCSD(T) on a cluster": 1.28, "HSE06-D3(BJ)": 1.2, "rev-vdW-DF2": 1.05, "RPBE": 1.23, "ωB97M-V on a cluster": 1.17}, {"member": "amorphous SiO₂ with 4.1 Si–CH₃ per nm²; site 3; (*O)₃Si(CH₃); bond to *O (a back bond)", "note": "Its own record lists a doubt. Its layer is crowded, and the value includes that strain or its relief.", "r²SCAN+rVV10": 1.21, "CCSD(T) on a cluster": 1.41, "HSE06-D3(BJ)": 1.31, "rev-vdW-DF2": 1.16, "RPBE": 1.36, "ωB97M-V on a cluster": 1.29}, {"member": "α-cristobalite SiO₂(101) with 4.9 Si–CH₃ per nm²; site 1; (*O)₃Si(CH₃); bond to *O (a back bond)", "note": "Only a later part of the step has a saddle."}, {"member": "α-cristobalite SiO₂(101) with 4.9 single silanols per nm²; site 1; (*O)₃Si(CH₃); bond to *O (a back bond)", "r²SCAN+rVV10": 1.57, "CCSD(T) on a cluster": 1.73, "HSE06-D3(BJ)": 1.64, "rev-vdW-DF2": 1.5, "RPBE": 1.66, "ωB97M-V on a cluster": 1.62}, {"member": "β-Si₃N₄(0001) with 6.0 NH₂ and 6.0 NH per nm²; site 1; (*N)₂(*NH)Si(CH₃); bond to *NH (a back bond)", "note": "Its own record lists a doubt. The bond may stay as a dative one, so this is an addition across it.", "r²SCAN+rVV10": 1.39, "CCSD(T) on a cluster": 1.6, "HSE06-D3(BJ)": 1.53, "rev-vdW-DF2": 1.38, "RPBE": 1.71, "ωB97M-V on a cluster": 1.49}], "agreement": {"margin": 0.03, "all methods but RPBE and ωB97M-V on a cluster and CCSD(T) on a cluster": {"on_each_member's_sign": {"agree": 10, "disagree": 0}, "on_each_pair's_order": {"agree": 40, "disagree": 1, "too_close_to_tell": 4}}, "all methods": {"on_each_member's_sign": {"agree": 10, "disagree": 0}, "on_each_pair's_order": {"agree": 37, "disagree": 3, "too_close_to_tell": 5}}, "HSE06-D3(BJ) against r²SCAN+rVV10": {"on_each_member's_sign": {"agree": 10, "disagree": 0}, "on_each_pair's_order": {"agree": 41, "disagree": 0, "too_close_to_tell": 4}, "mean_difference": 0.171, "mean_absolute_difference_as_percent_of_the_mean_size": 10.5, "mean_absolute_difference_in_changes_between_members_as_percent_of_their_mean_size": 21.2}, "rev-vdW-DF2 against r²SCAN+rVV10": {"on_each_member's_sign": {"agree": 10, "disagree": 0}, "on_each_pair's_order": {"agree": 41, "disagree": 0, "too_close_to_tell": 4}, "mean_difference": -0.087, "mean_absolute_difference_as_percent_of_the_mean_size": 5.3, "mean_absolute_difference_in_changes_between_members_as_percent_of_their_mean_size": 11.5}, "RPBE against r²SCAN+rVV10": {"on_each_member's_sign": {"agree": 10, "disagree": 0}, "on_each_pair's_order": {"agree": 38, "disagree": 2, "too_close_to_tell": 5}, "mean_difference": 0.197, "mean_absolute_difference_as_percent_of_the_mean_size": 12.1, "mean_absolute_difference_in_changes_between_members_as_percent_of_their_mean_size": 29.8}, "ωB97M-V on a cluster against r²SCAN+rVV10": {"on_each_member's_sign": {"agree": 9, "disagree": 0}, "on_each_pair's_order": {"agree": 34, "disagree": 0, "too_close_to_tell": 2}, "mean_difference": 0.141, "mean_absolute_difference_as_percent_of_the_mean_size": 8.9, "mean_absolute_difference_in_changes_between_members_as_percent_of_their_mean_size": 20.1}, "CCSD(T) on a cluster against r²SCAN+rVV10": {"on_each_member's_sign": {"agree": 6, "disagree": 0}, "on_each_pair's_order": {"agree": 14, "disagree": 0, "too_close_to_tell": 1}, "mean_difference": 0.25, "mean_absolute_difference_as_percent_of_the_mean_size": 16.2, "mean_absolute_difference_in_changes_between_members_as_percent_of_their_mean_size": 24.1}}}, {"quantity": "the saddle's energy from the gas, in eV", "methods_and_checks": [{"for": ["Ge(100)-(2×1), with one H on each dimer atom; site 1; (*Ge)₂(*GeH)Ge(CH₃); bond to *GeH (a dimer bond)", "Ge(110), with one H on each top Ge atom; site 1; (*Ge)(*GeH)₂Ge(CH₃); bond to *GeH (a chain bond)", "Si(100)-(2×1), with one H on each dimer atom; site 1; (*Si)₂(*SiH)Si(CH₃); bond to *SiH (a dimer bond)", "Si(110), with one H on each top Si atom; site 1; (*Si)(*SiH)₂Si(CH₃); bond to *SiH (a chain bond)", "Si(111), with one H on each top Si atom; site 1; (*Si)₃Si(CH₃); bond to *Si (a back bond)", "amorphous SiO₂ with 4.1 Si–CH₃ per nm²; site 1; (*O)₃Si(CH₃); bond to *O (a back bond)", "amorphous SiO₂ with 4.1 Si–CH₃ per nm²; site 3; (*O)₃Si(CH₃); bond to *O (a back bond)", "α-cristobalite SiO₂(101) with 4.9 Si–CH₃ per nm²; site 1; (*O)₃Si(CH₃); bond to *O (a back bond)", "α-cristobalite SiO₂(101) with 4.9 single silanols per nm²; site 1; (*O)₃Si(CH₃); bond to *O (a back bond)", "β-Si₃N₄(0001) with 6.0 NH₂ and 6.0 NH per nm²; site 1; (*N)₂(*NH)Si(CH₃); bond to *NH (a back bond)"], "about": "Plane-wave PAW DFT on slabs in VASP 6.6.1, with no zero-point terms. A learned potential proposed the structures, r²SCAN+rVV10 converged them, and any other method is a single point on those. Where 17 saddles from the same search were set against experiments, mostly for small molecules on silicon and metals, r²SCAN+rVV10's energy from the gas was off by 0.38 eV on average (70% of their mean size), and too low in 16. Against seven measured activation energies of eliminations from silanes, halodisilanes and germanes in the gas, r²SCAN+rVV10 with zero-point terms was off by 0.18 eV on average (8%), and missed our mark on the changes between like reactions (0.28 eV off, or about 100% of their mean size). On those molecules ωB97M-V (7%) and CCSD(T) (5%) met our marks. The highest step of one atom's removal didn't predict the measured activation energies of eight whole etches of Si and SiO₂, and missed our mark. Three of those, all by halogens or their atoms, had a stage for which no path to a stable product was found, and the other five were off by 0.8 eV on average (about 80%). These checks, and any counts of repeated searches, are from calculations in our DFT code, another code. The quickest 26 of 28 steps that were searched afresh in both codes had the same sort of outcome, though in one a search found only a part of the path. Their r²SCAN+rVV10 barriers and other energies differed by a mean 0.018 eV (under 2%), and by at most 0.05 eV but for two reaction energies (0.13 and 0.28 eV), whose searches probably found different products. The other 2 weren't compared. RPBE has no dispersion term, so can put a state that dispersion binds, as it does a large adsorbed molecule, far too high. The methods' agreement is therefore also counted without it. A value “on a cluster” is a hybrid's on the slab, corrected to the named method on a cluster that is cut from it, and so isn't independent of that hybrid's."}, {"for": ["Si(111), with one CH₃ on each top Si atom; site 1; (*Si)₃Si(CH₃); bond to *Si (a back bond)"], "about": "Plane-wave PAW DFT on slabs in VASP 6.6.1, with no zero-point terms. A learned potential proposed the structures, r²SCAN+rVV10 converged them, and any other method is a single point on those. Where 17 saddles from the same search were set against experiments, mostly for small molecules on silicon and metals, r²SCAN+rVV10's energy from the gas was off by 0.38 eV on average (70% of their mean size), and too low in 16. Against seven measured activation energies of eliminations from silanes, halodisilanes and germanes in the gas, r²SCAN+rVV10 with zero-point terms was off by 0.18 eV on average (8%), and missed our mark on the changes between like reactions (0.28 eV off, or about 100% of their mean size). On those molecules ωB97M-V (7%) and CCSD(T) (5%) met our marks. The highest step of one atom's removal didn't predict the measured activation energies of eight whole etches of Si and SiO₂, and missed our mark. Three of those, all by halogens or their atoms, had a stage for which no path to a stable product was found, and the other five were off by 0.8 eV on average (about 80%). These checks, and any counts of repeated searches, are from calculations in our DFT code, another code. The quickest 26 of 28 steps that were searched afresh in both codes had the same sort of outcome, though in one a search found only a part of the path. Their r²SCAN+rVV10 barriers and other energies differed by a mean 0.018 eV (under 2%), and by at most 0.05 eV but for two reaction energies (0.13 and 0.28 eV), whose searches probably found different products. The other 2 weren't compared. RPBE has no dispersion term, so can put a state that dispersion binds, as it does a large adsorbed molecule, far too high. The methods' agreement is therefore also counted without it."}], "members": [{"member": "Ge(100)-(2×1), with one H on each dimer atom; site 1; (*Ge)₂(*GeH)Ge(CH₃); bond to *GeH (a dimer bond)", "r²SCAN+rVV10": 1.16, "HSE06-D3(BJ)": 1.31, "rev-vdW-DF2": 1.04, "RPBE": 1.43, "ωB97M-V on a cluster": 1.34}, {"member": "Ge(110), with one H on each top Ge atom; site 1; (*Ge)(*GeH)₂Ge(CH₃); bond to *GeH (a chain bond)", "r²SCAN+rVV10": 1.89, "HSE06-D3(BJ)": 2.19, "rev-vdW-DF2": 1.77, "RPBE": 2.31, "ωB97M-V on a cluster": 2.19}, {"member": "Si(100)-(2×1), with one H on each dimer atom; site 1; (*Si)₂(*SiH)Si(CH₃); bond to *SiH (a dimer bond)", "note": "Its own record lists a doubt.", "r²SCAN+rVV10": 1.36, "HSE06-D3(BJ)": 1.56, "rev-vdW-DF2": 1.28, "RPBE": 1.72, "ωB97M-V on a cluster": 1.58}, {"member": "Si(110), with one H on each top Si atom; site 1; (*Si)(*SiH)₂Si(CH₃); bond to *SiH (a chain bond)", "r²SCAN+rVV10": 1.82, "CCSD(T) on a cluster": 2.25, "HSE06-D3(BJ)": 2.07, "rev-vdW-DF2": 1.75, "RPBE": 2.15, "ωB97M-V on a cluster": 2.08}, {"member": "Si(111), with one CH₃ on each top Si atom; site 1; (*Si)₃Si(CH₃); bond to *Si (a back bond)", "r²SCAN+rVV10": 1.85, "HSE06-D3(BJ)": 2.15, "rev-vdW-DF2": 1.77, "RPBE": 2.44}, {"member": "Si(111), with one H on each top Si atom; site 1; (*Si)₃Si(CH₃); bond to *Si (a back bond)", "note": "Its own record lists a doubt.", "r²SCAN+rVV10": 1.8, "CCSD(T) on a cluster": 2.24, "HSE06-D3(BJ)": 2.07, "rev-vdW-DF2": 1.72, "RPBE": 2.17, "ωB97M-V on a cluster": 2.06}, {"member": "amorphous SiO₂ with 4.1 Si–CH₃ per nm²; site 1; (*O)₃Si(CH₃); bond to *O (a back bond)", "note": "Its own record lists a doubt. Its layer is crowded, and the value includes that strain or its relief.", "r²SCAN+rVV10": 0.68, "CCSD(T) on a cluster": 0.93, "HSE06-D3(BJ)": 0.81, "rev-vdW-DF2": 0.65, "RPBE": 1.05, "ωB97M-V on a cluster": 0.8}, {"member": "amorphous SiO₂ with 4.1 Si–CH₃ per nm²; site 3; (*O)₃Si(CH₃); bond to *O (a back bond)", "note": "Its own record lists a doubt. Its layer is crowded, and the value includes that strain or its relief.", "r²SCAN+rVV10": 0.77, "CCSD(T) on a cluster": 1.04, "HSE06-D3(BJ)": 0.91, "rev-vdW-DF2": 0.75, "RPBE": 1.14, "ωB97M-V on a cluster": 0.91}, {"member": "α-cristobalite SiO₂(101) with 4.9 Si–CH₃ per nm²; site 1; (*O)₃Si(CH₃); bond to *O (a back bond)", "note": "Only a later part of the step has a saddle."}, {"member": "α-cristobalite SiO₂(101) with 4.9 single silanols per nm²; site 1; (*O)₃Si(CH₃); bond to *O (a back bond)", "r²SCAN+rVV10": 0.93, "CCSD(T) on a cluster": 1.16, "HSE06-D3(BJ)": 1.05, "rev-vdW-DF2": 0.92, "RPBE": 1.34, "ωB97M-V on a cluster": 1.03}, {"member": "β-Si₃N₄(0001) with 6.0 NH₂ and 6.0 NH per nm²; site 1; (*N)₂(*NH)Si(CH₃); bond to *NH (a back bond)", "note": "Its own record lists a doubt. The bond may stay as a dative one, so this is an addition across it.", "r²SCAN+rVV10": 0.61, "CCSD(T) on a cluster": 0.89, "HSE06-D3(BJ)": 0.81, "rev-vdW-DF2": 0.65, "RPBE": 1.27, "ωB97M-V on a cluster": 0.76}], "agreement": {"margin": 0.03, "all methods but RPBE and ωB97M-V on a cluster and CCSD(T) on a cluster": {"on_each_member's_sign": {"agree": 10, "disagree": 0}, "on_each_pair's_order": {"agree": 40, "disagree": 0, "too_close_to_tell": 5}}, "all methods": {"on_each_member's_sign": {"agree": 10, "disagree": 0}, "on_each_pair's_order": {"agree": 39, "disagree": 3, "too_close_to_tell": 3}}, "HSE06-D3(BJ) against r²SCAN+rVV10": {"on_each_member's_sign": {"agree": 10, "disagree": 0}, "on_each_pair's_order": {"agree": 42, "disagree": 0, "too_close_to_tell": 3}, "mean_difference": 0.206, "mean_absolute_difference_as_percent_of_the_mean_size": 16.0, "mean_absolute_difference_in_changes_between_members_as_percent_of_their_mean_size": 13.5}, "rev-vdW-DF2 against r²SCAN+rVV10": {"on_each_member's_sign": {"agree": 10, "disagree": 0}, "on_each_pair's_order": {"agree": 40, "disagree": 0, "too_close_to_tell": 5}, "mean_difference": -0.057, "mean_absolute_difference_as_percent_of_the_mean_size": 5.1, "mean_absolute_difference_in_changes_between_members_as_percent_of_their_mean_size": 9.6}, "RPBE against r²SCAN+rVV10": {"on_each_member's_sign": {"agree": 10, "disagree": 0}, "on_each_pair's_order": {"agree": 40, "disagree": 3, "too_close_to_tell": 2}, "mean_difference": 0.415, "mean_absolute_difference_as_percent_of_the_mean_size": 32.2, "mean_absolute_difference_in_changes_between_members_as_percent_of_their_mean_size": 20.7}, "ωB97M-V on a cluster against r²SCAN+rVV10": {"on_each_member's_sign": {"agree": 9, "disagree": 0}, "on_each_pair's_order": {"agree": 35, "disagree": 0, "too_close_to_tell": 1}, "mean_difference": 0.192, "mean_absolute_difference_as_percent_of_the_mean_size": 15.7, "mean_absolute_difference_in_changes_between_members_as_percent_of_their_mean_size": 13.9}, "CCSD(T) on a cluster against r²SCAN+rVV10": {"on_each_member's_sign": {"agree": 6, "disagree": 0}, "on_each_pair's_order": {"agree": 14, "disagree": 0, "too_close_to_tell": 1}, "mean_difference": 0.317, "mean_absolute_difference_as_percent_of_the_mean_size": 28.7, "mean_absolute_difference_in_changes_between_members_as_percent_of_their_mean_size": 16.7}}}, {"quantity": "the adsorption energy, in eV", "methods_and_checks": [{"for": ["Ge(100)-(2×1), with one H on each dimer atom; site 1; (*Ge)₂(*GeH)Ge(CH₃); bond to *GeH (a dimer bond)", "Ge(110), with one H on each top Ge atom; site 1; (*Ge)(*GeH)₂Ge(CH₃); bond to *GeH (a chain bond)", "Si(100)-(2×1), with one H on each dimer atom; site 1; (*Si)₂(*SiH)Si(CH₃); bond to *SiH (a dimer bond)", "Si(110), with one H on each top Si atom; site 1; (*Si)(*SiH)₂Si(CH₃); bond to *SiH (a chain bond)", "Si(111), with one H on each top Si atom; site 1; (*Si)₃Si(CH₃); bond to *Si (a back bond)", "amorphous SiO₂ with 4.1 Si–CH₃ per nm²; site 1; (*O)₃Si(CH₃); bond to *O (a back bond)", "amorphous SiO₂ with 4.1 Si–CH₃ per nm²; site 3; (*O)₃Si(CH₃); bond to *O (a back bond)", "α-cristobalite SiO₂(101) with 4.9 Si–CH₃ per nm²; site 1; (*O)₃Si(CH₃); bond to *O (a back bond)", "α-cristobalite SiO₂(101) with 4.9 single silanols per nm²; site 1; (*O)₃Si(CH₃); bond to *O (a back bond)", "β-Si₃N₄(0001) with 6.0 NH₂ and 6.0 NH per nm²; site 1; (*N)₂(*NH)Si(CH₃); bond to *NH (a back bond)"], "about": "Plane-wave PAW DFT on slabs in VASP 6.6.1, with no zero-point terms. A learned potential proposed the structures, r²SCAN+rVV10 converged them, and any other method is a single point on those. Where 17 saddles from the same search were set against experiments, mostly for small molecules on silicon and metals, r²SCAN+rVV10's energy from the gas was off by 0.38 eV on average (70% of their mean size), and too low in 16. Against seven measured activation energies of eliminations from silanes, halodisilanes and germanes in the gas, r²SCAN+rVV10 with zero-point terms was off by 0.18 eV on average (8%), and missed our mark on the changes between like reactions (0.28 eV off, or about 100% of their mean size). On those molecules ωB97M-V (7%) and CCSD(T) (5%) met our marks. The highest step of one atom's removal didn't predict the measured activation energies of eight whole etches of Si and SiO₂, and missed our mark. Three of those, all by halogens or their atoms, had a stage for which no path to a stable product was found, and the other five were off by 0.8 eV on average (about 80%). These checks, and any counts of repeated searches, are from calculations in our DFT code, another code. The quickest 26 of 28 steps that were searched afresh in both codes had the same sort of outcome, though in one a search found only a part of the path. Their r²SCAN+rVV10 barriers and other energies differed by a mean 0.018 eV (under 2%), and by at most 0.05 eV but for two reaction energies (0.13 and 0.28 eV), whose searches probably found different products. The other 2 weren't compared. RPBE has no dispersion term, so can put a state that dispersion binds, as it does a large adsorbed molecule, far too high. The methods' agreement is therefore also counted without it. A value “on a cluster” is a hybrid's on the slab, corrected to the named method on a cluster that is cut from it, and so isn't independent of that hybrid's."}, {"for": ["Si(111), with one CH₃ on each top Si atom; site 1; (*Si)₃Si(CH₃); bond to *Si (a back bond)"], "about": "Plane-wave PAW DFT on slabs in VASP 6.6.1, with no zero-point terms. A learned potential proposed the structures, r²SCAN+rVV10 converged them, and any other method is a single point on those. Where 17 saddles from the same search were set against experiments, mostly for small molecules on silicon and metals, r²SCAN+rVV10's energy from the gas was off by 0.38 eV on average (70% of their mean size), and too low in 16. Against seven measured activation energies of eliminations from silanes, halodisilanes and germanes in the gas, r²SCAN+rVV10 with zero-point terms was off by 0.18 eV on average (8%), and missed our mark on the changes between like reactions (0.28 eV off, or about 100% of their mean size). On those molecules ωB97M-V (7%) and CCSD(T) (5%) met our marks. The highest step of one atom's removal didn't predict the measured activation energies of eight whole etches of Si and SiO₂, and missed our mark. Three of those, all by halogens or their atoms, had a stage for which no path to a stable product was found, and the other five were off by 0.8 eV on average (about 80%). These checks, and any counts of repeated searches, are from calculations in our DFT code, another code. The quickest 26 of 28 steps that were searched afresh in both codes had the same sort of outcome, though in one a search found only a part of the path. Their r²SCAN+rVV10 barriers and other energies differed by a mean 0.018 eV (under 2%), and by at most 0.05 eV but for two reaction energies (0.13 and 0.28 eV), whose searches probably found different products. The other 2 weren't compared. RPBE has no dispersion term, so can put a state that dispersion binds, as it does a large adsorbed molecule, far too high. The methods' agreement is therefore also counted without it."}], "members": [{"member": "Ge(100)-(2×1), with one H on each dimer atom; site 1; (*Ge)₂(*GeH)Ge(CH₃); bond to *GeH (a dimer bond)", "r²SCAN+rVV10": -0.21, "HSE06-D3(BJ)": -0.17, "rev-vdW-DF2": -0.19, "RPBE": -0.01, "ωB97M-V on a cluster": -0.15}, {"member": "Ge(110), with one H on each top Ge atom; site 1; (*Ge)(*GeH)₂Ge(CH₃); bond to *GeH (a chain bond)", "r²SCAN+rVV10": -0.21, "HSE06-D3(BJ)": -0.18, "rev-vdW-DF2": -0.19, "RPBE": -0.03, "ωB97M-V on a cluster": -0.16}, {"member": "Si(100)-(2×1), with one H on each dimer atom; site 1; (*Si)₂(*SiH)Si(CH₃); bond to *SiH (a dimer bond)", "note": "Its own record lists a doubt.", "r²SCAN+rVV10": -0.2, "HSE06-D3(BJ)": -0.17, "rev-vdW-DF2": -0.17, "RPBE": 0.01, "ωB97M-V on a cluster": -0.15}, {"member": "Si(110), with one H on each top Si atom; site 1; (*Si)(*SiH)₂Si(CH₃); bond to *SiH (a chain bond)", "r²SCAN+rVV10": -0.19, "CCSD(T) on a cluster": -0.13, "HSE06-D3(BJ)": -0.17, "rev-vdW-DF2": -0.18, "RPBE": -0.02, "ωB97M-V on a cluster": -0.15}, {"member": "Si(111), with one CH₃ on each top Si atom; site 1; (*Si)₃Si(CH₃); bond to *Si (a back bond)", "r²SCAN+rVV10": -0.16, "HSE06-D3(BJ)": -0.13, "rev-vdW-DF2": -0.13, "RPBE": -0.01}, {"member": "Si(111), with one H on each top Si atom; site 1; (*Si)₃Si(CH₃); bond to *Si (a back bond)", "note": "Its own record lists a doubt.", "r²SCAN+rVV10": -0.17, "CCSD(T) on a cluster": -0.11, "HSE06-D3(BJ)": -0.16, "rev-vdW-DF2": -0.16, "RPBE": -0.02, "ωB97M-V on a cluster": -0.13}, {"member": "amorphous SiO₂ with 4.1 Si–CH₃ per nm²; site 1; (*O)₃Si(CH₃); bond to *O (a back bond)", "note": "Its own record lists a doubt. Its layer is crowded, and the value includes that strain or its relief.", "r²SCAN+rVV10": -0.43, "CCSD(T) on a cluster": -0.35, "HSE06-D3(BJ)": -0.38, "rev-vdW-DF2": -0.4, "RPBE": -0.18, "ωB97M-V on a cluster": -0.37}, {"member": "amorphous SiO₂ with 4.1 Si–CH₃ per nm²; site 3; (*O)₃Si(CH₃); bond to *O (a back bond)", "note": "Its own record lists a doubt. Its layer is crowded, and the value includes that strain or its relief.", "r²SCAN+rVV10": -0.44, "CCSD(T) on a cluster": -0.37, "HSE06-D3(BJ)": -0.4, "rev-vdW-DF2": -0.41, "RPBE": -0.22, "ωB97M-V on a cluster": -0.39}, {"member": "α-cristobalite SiO₂(101) with 4.9 Si–CH₃ per nm²; site 1; (*O)₃Si(CH₃); bond to *O (a back bond)", "note": "Its own record lists a doubt. Its path starts with one bond already parted, for which no saddle was located.", "r²SCAN+rVV10": -0.47, "CCSD(T) on a cluster": -0.37, "HSE06-D3(BJ)": -0.38, "rev-vdW-DF2": -0.41, "RPBE": -0.09, "ωB97M-V on a cluster": -0.39}, {"member": "α-cristobalite SiO₂(101) with 4.9 single silanols per nm²; site 1; (*O)₃Si(CH₃); bond to *O (a back bond)", "r²SCAN+rVV10": -0.64, "CCSD(T) on a cluster": -0.57, "HSE06-D3(BJ)": -0.59, "rev-vdW-DF2": -0.58, "RPBE": -0.32, "ωB97M-V on a cluster": -0.59}, {"member": "β-Si₃N₄(0001) with 6.0 NH₂ and 6.0 NH per nm²; site 1; (*N)₂(*NH)Si(CH₃); bond to *NH (a back bond)", "note": "Its own record lists a doubt. The bond may stay as a dative one, so this is an addition across it.", "r²SCAN+rVV10": -0.79, "CCSD(T) on a cluster": -0.71, "HSE06-D3(BJ)": -0.72, "rev-vdW-DF2": -0.73, "RPBE": -0.44, "ωB97M-V on a cluster": -0.73}], "agreement": {"margin": 0.03, "all methods but RPBE and ωB97M-V on a cluster and CCSD(T) on a cluster": {"on_each_member's_sign": {"agree": 11, "disagree": 0}, "on_each_pair's_order": {"agree": 40, "disagree": 0, "too_close_to_tell": 15}}, "all methods": {"on_each_member's_sign": {"agree": 5, "disagree": 0, "too_close_to_tell": 6}, "on_each_pair's_order": {"agree": 37, "disagree": 1, "too_close_to_tell": 17}}, "HSE06-D3(BJ) against r²SCAN+rVV10": {"on_each_member's_sign": {"agree": 11, "disagree": 0}, "on_each_pair's_order": {"agree": 40, "disagree": 0, "too_close_to_tell": 15}, "mean_difference": 0.0418, "mean_absolute_difference_as_percent_of_the_mean_size": 11.8, "mean_absolute_difference_in_changes_between_members_as_percent_of_their_mean_size": 10.8}, "rev-vdW-DF2 against r²SCAN+rVV10": {"on_each_member's_sign": {"agree": 11, "disagree": 0}, "on_each_pair's_order": {"agree": 40, "disagree": 0, "too_close_to_tell": 15}, "mean_difference": 0.0327, "mean_absolute_difference_as_percent_of_the_mean_size": 9.2, "mean_absolute_difference_in_changes_between_members_as_percent_of_their_mean_size": 9.0}, "RPBE against r²SCAN+rVV10": {"on_each_member's_sign": {"agree": 5, "disagree": 0, "too_close_to_tell": 6}, "on_each_pair's_order": {"agree": 37, "disagree": 1, "too_close_to_tell": 17}, "mean_difference": 0.235, "mean_absolute_difference_as_percent_of_the_mean_size": 66.0, "mean_absolute_difference_in_changes_between_members_as_percent_of_their_mean_size": 39.0}, "ωB97M-V on a cluster against r²SCAN+rVV10": {"on_each_member's_sign": {"agree": 10, "disagree": 0}, "on_each_pair's_order": {"agree": 32, "disagree": 0, "too_close_to_tell": 13}, "mean_difference": 0.054, "mean_absolute_difference_as_percent_of_the_mean_size": 14.4, "mean_absolute_difference_in_changes_between_members_as_percent_of_their_mean_size": 5.3}, "CCSD(T) on a cluster against r²SCAN+rVV10": {"on_each_member's_sign": {"agree": 7, "disagree": 0}, "on_each_pair's_order": {"agree": 17, "disagree": 0, "too_close_to_tell": 4}, "mean_difference": 0.0743, "mean_absolute_difference_as_percent_of_the_mean_size": 16.6, "mean_absolute_difference_in_changes_between_members_as_percent_of_their_mean_size": 6.1}}}, {"quantity": "the reaction energy, in eV", "methods_and_checks": [{"for": ["Ge(100)-(2×1), with one H on each dimer atom; site 1; (*Ge)₂(*GeH)Ge(CH₃); bond to *GeH (a dimer bond)", "Ge(110), with one H on each top Ge atom; site 1; (*Ge)(*GeH)₂Ge(CH₃); bond to *GeH (a chain bond)", "Si(100)-(2×1), with one H on each dimer atom; site 1; (*Si)₂(*SiH)Si(CH₃); bond to *SiH (a dimer bond)", "Si(110), with one H on each top Si atom; site 1; (*Si)(*SiH)₂Si(CH₃); bond to *SiH (a chain bond)", "Si(111), with one H on each top Si atom; site 1; (*Si)₃Si(CH₃); bond to *Si (a back bond)", "amorphous SiO₂ with 4.1 Si–CH₃ per nm²; site 1; (*O)₃Si(CH₃); bond to *O (a back bond)", "amorphous SiO₂ with 4.1 Si–CH₃ per nm²; site 3; (*O)₃Si(CH₃); bond to *O (a back bond)", "α-cristobalite SiO₂(101) with 4.9 Si–CH₃ per nm²; site 1; (*O)₃Si(CH₃); bond to *O (a back bond)", "α-cristobalite SiO₂(101) with 4.9 single silanols per nm²; site 1; (*O)₃Si(CH₃); bond to *O (a back bond)", "β-Si₃N₄(0001) with 6.0 NH₂ and 6.0 NH per nm²; site 1; (*N)₂(*NH)Si(CH₃); bond to *NH (a back bond)"], "about": "Plane-wave PAW DFT on slabs in VASP 6.6.1, with no zero-point terms. A learned potential proposed the structures, r²SCAN+rVV10 converged them, and any other method is a single point on those. Where 17 saddles from the same search were set against experiments, mostly for small molecules on silicon and metals, r²SCAN+rVV10's energy from the gas was off by 0.38 eV on average (70% of their mean size), and too low in 16. Against seven measured activation energies of eliminations from silanes, halodisilanes and germanes in the gas, r²SCAN+rVV10 with zero-point terms was off by 0.18 eV on average (8%), and missed our mark on the changes between like reactions (0.28 eV off, or about 100% of their mean size). On those molecules ωB97M-V (7%) and CCSD(T) (5%) met our marks. The highest step of one atom's removal didn't predict the measured activation energies of eight whole etches of Si and SiO₂, and missed our mark. Three of those, all by halogens or their atoms, had a stage for which no path to a stable product was found, and the other five were off by 0.8 eV on average (about 80%). These checks, and any counts of repeated searches, are from calculations in our DFT code, another code. The quickest 26 of 28 steps that were searched afresh in both codes had the same sort of outcome, though in one a search found only a part of the path. Their r²SCAN+rVV10 barriers and other energies differed by a mean 0.018 eV (under 2%), and by at most 0.05 eV but for two reaction energies (0.13 and 0.28 eV), whose searches probably found different products. The other 2 weren't compared. RPBE has no dispersion term, so can put a state that dispersion binds, as it does a large adsorbed molecule, far too high. The methods' agreement is therefore also counted without it. A value “on a cluster” is a hybrid's on the slab, corrected to the named method on a cluster that is cut from it, and so isn't independent of that hybrid's."}, {"for": ["Si(111), with one CH₃ on each top Si atom; site 1; (*Si)₃Si(CH₃); bond to *Si (a back bond)"], "about": "Plane-wave PAW DFT on slabs in VASP 6.6.1, with no zero-point terms. A learned potential proposed the structures, r²SCAN+rVV10 converged them, and any other method is a single point on those. Where 17 saddles from the same search were set against experiments, mostly for small molecules on silicon and metals, r²SCAN+rVV10's energy from the gas was off by 0.38 eV on average (70% of their mean size), and too low in 16. Against seven measured activation energies of eliminations from silanes, halodisilanes and germanes in the gas, r²SCAN+rVV10 with zero-point terms was off by 0.18 eV on average (8%), and missed our mark on the changes between like reactions (0.28 eV off, or about 100% of their mean size). On those molecules ωB97M-V (7%) and CCSD(T) (5%) met our marks. The highest step of one atom's removal didn't predict the measured activation energies of eight whole etches of Si and SiO₂, and missed our mark. Three of those, all by halogens or their atoms, had a stage for which no path to a stable product was found, and the other five were off by 0.8 eV on average (about 80%). These checks, and any counts of repeated searches, are from calculations in our DFT code, another code. The quickest 26 of 28 steps that were searched afresh in both codes had the same sort of outcome, though in one a search found only a part of the path. Their r²SCAN+rVV10 barriers and other energies differed by a mean 0.018 eV (under 2%), and by at most 0.05 eV but for two reaction energies (0.13 and 0.28 eV), whose searches probably found different products. The other 2 weren't compared. RPBE has no dispersion term, so can put a state that dispersion binds, as it does a large adsorbed molecule, far too high. The methods' agreement is therefore also counted without it."}], "members": [{"member": "Ge(100)-(2×1), with one H on each dimer atom; site 1; (*Ge)₂(*GeH)Ge(CH₃); bond to *GeH (a dimer bond)", "note": "It's to the lowest product found. The path's own is -0.40 eV in r²SCAN+rVV10. ", "r²SCAN+rVV10": -0.49, "HSE06-D3(BJ)": -0.31, "rev-vdW-DF2": -0.38, "RPBE": 0.03}, {"member": "Ge(110), with one H on each top Ge atom; site 1; (*Ge)(*GeH)₂Ge(CH₃); bond to *GeH (a chain bond)", "note": "It's to the lowest product found. The path's own is +0.70 eV in r²SCAN+rVV10. ", "r²SCAN+rVV10": 0.47, "HSE06-D3(BJ)": 0.7, "rev-vdW-DF2": 0.56, "RPBE": 1.06}, {"member": "Si(100)-(2×1), with one H on each dimer atom; site 1; (*Si)₂(*SiH)Si(CH₃); bond to *SiH (a dimer bond)", "note": "Its own record lists a doubt.", "r²SCAN+rVV10": -1.2, "HSE06-D3(BJ)": -1.02, "rev-vdW-DF2": -1.06, "RPBE": -0.57, "ωB97M-V on a cluster": -1.27}, {"member": "Si(110), with one H on each top Si atom; site 1; (*Si)(*SiH)₂Si(CH₃); bond to *SiH (a chain bond)", "note": "It's to the lowest product found, which is at another bond or site than the path. The path's own is +0.19 eV in r²SCAN+rVV10. ", "r²SCAN+rVV10": -0.14, "HSE06-D3(BJ)": 0.06, "rev-vdW-DF2": -0.04, "RPBE": 0.49}, {"member": "Si(111), with one CH₃ on each top Si atom; site 1; (*Si)₃Si(CH₃); bond to *Si (a back bond)", "note": "It's to the lowest product found, which is at another bond or site than the path. The path's own is +0.08 eV in r²SCAN+rVV10.", "r²SCAN+rVV10": -0.07, "HSE06-D3(BJ)": 0.17, "rev-vdW-DF2": 0.06, "RPBE": 0.72}, {"member": "Si(111), with one H on each top Si atom; site 1; (*Si)₃Si(CH₃); bond to *Si (a back bond)", "note": "Its own record lists a doubt. It's to the lowest product found. The path's own is -0.21 eV in r²SCAN+rVV10. ", "r²SCAN+rVV10": -0.31, "HSE06-D3(BJ)": -0.1, "rev-vdW-DF2": -0.21, "RPBE": 0.25}, {"member": "amorphous SiO₂ with 4.1 Si–CH₃ per nm²; site 1; (*O)₃Si(CH₃); bond to *O (a back bond)", "note": "Its own record lists a doubt. Its layer is crowded, and the value includes that strain or its relief. It's to the lowest product found, which is at another bond or site than the path. The path's own is -0.21 eV in r²SCAN+rVV10.", "r²SCAN+rVV10": -2.15, "HSE06-D3(BJ)": -2.07, "rev-vdW-DF2": -2.04, "RPBE": -2.0}, {"member": "amorphous SiO₂ with 4.1 Si–CH₃ per nm²; site 3; (*O)₃Si(CH₃); bond to *O (a back bond)", "note": "Its own record lists a doubt. Its layer is crowded, and the value includes that strain or its relief. It's to the lowest product found, which is at another bond or site than the path. The path's own is -1.68 eV in r²SCAN+rVV10.", "r²SCAN+rVV10": -1.86, "HSE06-D3(BJ)": -1.81, "rev-vdW-DF2": -1.82, "RPBE": -1.69}, {"member": "α-cristobalite SiO₂(101) with 4.9 Si–CH₃ per nm²; site 1; (*O)₃Si(CH₃); bond to *O (a back bond)", "note": "Its own record lists a doubt. It's to the lowest product found, which is at another bond or site than the path. The path's own is +0.48 eV in r²SCAN+rVV10. ", "r²SCAN+rVV10": -0.51, "HSE06-D3(BJ)": -0.35, "rev-vdW-DF2": -0.42, "RPBE": -0.06}, {"member": "α-cristobalite SiO₂(101) with 4.9 single silanols per nm²; site 1; (*O)₃Si(CH₃); bond to *O (a back bond)", "note": "It's to the lowest product found, which is at another bond or site than the path. The path's own is +0.42 eV in r²SCAN+rVV10.", "r²SCAN+rVV10": -0.47, "HSE06-D3(BJ)": -0.32, "rev-vdW-DF2": -0.37, "RPBE": -0.05}, {"member": "β-Si₃N₄(0001) with 6.0 NH₂ and 6.0 NH per nm²; site 1; (*N)₂(*NH)Si(CH₃); bond to *NH (a back bond)", "note": "Its own record lists a doubt. The bond may stay as a dative one, so this is an addition across it. It's to the lowest product found. The path's own is +0.44 eV in r²SCAN+rVV10. ", "r²SCAN+rVV10": 0.32, "HSE06-D3(BJ)": 0.51, "rev-vdW-DF2": 0.41, "RPBE": 0.91}], "agreement": {"margin": 0.03, "all methods but RPBE and ωB97M-V on a cluster": {"on_each_member's_sign": {"agree": 9, "disagree": 2}, "on_each_pair's_order": {"agree": 52, "disagree": 0, "too_close_to_tell": 3}}, "all methods": {"on_each_member's_sign": {"agree": 7, "disagree": 3, "too_close_to_tell": 1}, "on_each_pair's_order": {"agree": 52, "disagree": 0, "too_close_to_tell": 3}}, "HSE06-D3(BJ) against r²SCAN+rVV10": {"on_each_member's_sign": {"agree": 9, "disagree": 2}, "on_each_pair's_order": {"agree": 52, "disagree": 0, "too_close_to_tell": 3}, "mean_difference": 0.17, "mean_absolute_difference_as_percent_of_the_mean_size": 23.4, "mean_absolute_difference_in_changes_between_members_as_percent_of_their_mean_size": 7.0}, "rev-vdW-DF2 against r²SCAN+rVV10": {"on_each_member's_sign": {"agree": 10, "disagree": 1}, "on_each_pair's_order": {"agree": 53, "disagree": 0, "too_close_to_tell": 2}, "mean_difference": 0.1, "mean_absolute_difference_as_percent_of_the_mean_size": 13.8, "mean_absolute_difference_in_changes_between_members_as_percent_of_their_mean_size": 2.9}, "RPBE against r²SCAN+rVV10": {"on_each_member's_sign": {"agree": 7, "disagree": 3, "too_close_to_tell": 1}, "on_each_pair's_order": {"agree": 52, "disagree": 0, "too_close_to_tell": 3}, "mean_difference": 0.5, "mean_absolute_difference_as_percent_of_the_mean_size": 68.8, "mean_absolute_difference_in_changes_between_members_as_percent_of_their_mean_size": 23.0}}}]}